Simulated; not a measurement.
{"formula": "KYGeS3", "space_group": "P2_1/m", "property": "electric field gradients and quadrupole couplings", "method": {"name": "r²SCAN+rVV10", "program": "dft", "known_error": "In our tests on 74 crystals, 83 quadrupole couplings of various elements lay typically 10% from the measured ones, and within 25% four times in five, though small ones can be far off."}, "notes": ["The gradients are for atoms at rest. Vzz is the tensor's principal value of largest size. A coupling is the size of eQVzz/h, for the isotope's tabulated quadrupole moment Q (Stone, IAEA, INDC(NDS)-0833, 2021). A site's number counts its element's sites in the structure's order.", "The remaining notes are on the crystal's structure and ground state.", "The gap in r²SCAN+rVV10 is typically 20 to 30% too narrow, by our tests."], "caution": "Some of these results are doubtful; see the notes after them.", "values": {"sites": {"K": {"Vzz_1e21_V_per_m2": -1.41, "asymmetry": 0.03, "Vzz_axis": "at 47° to its shortest bond (to S)", "isotope": "39K", "quadrupole_coupling_size_MHz": 2.05, "highest_NQR_line_MHz": 1.03}, "Y": {"Vzz_1e21_V_per_m2": 1.61, "asymmetry": 0.86}, "Ge": {"Vzz_1e21_V_per_m2": -9.33, "asymmetry": 0.22, "isotope": "73Ge", "quadrupole_coupling_size_MHz": 44.2, "highest_NQR_line_MHz": 7.34}, "S1": {"Vzz_1e21_V_per_m2": 11.2, "asymmetry": 0.11, "isotope": "33S", "quadrupole_coupling_size_MHz": 18.7, "highest_NQR_line_MHz": 9.38}, "S2": {"Vzz_1e21_V_per_m2": 0.95, "asymmetry": 0.15, "isotope": "33S", "quadrupole_coupling_size_MHz": 1.6, "highest_NQR_line_MHz": 0.802}, "S3": {"Vzz_1e21_V_per_m2": 9.0, "asymmetry": 0.94, "isotope": "33S", "quadrupole_coupling_size_MHz": 15.1, "highest_NQR_line_MHz": 8.59}}}, "structure": {"cell": {"a": 8.109, "b": 3.867, "c": 10.561, "beta": 107.65}, "sites": [["K", "2e", 0.2385, 0.25, 0.2801], ["Y", "2e", 0.6418, 0.25, 0.154], ["Ge", "2e", 0.1331, 0.25, 0.5598], ["S", "2e", 0.1037, 0.25, 0.771], ["S", "2e", 0.6024, 0.25, 0.8913], ["S", "2e", 0.6655, 0.25, 0.4205]], "relaxed_in": "r²SCAN+rVV10", "starting_structure": "a calculated one from the Open Quantum Materials Database"}, "ground_state": {"method": "r²SCAN+rVV10", "program": "dft", "energy_above_hull_meV_per_atom": 62, "magnetic_order": "none"}, "notes_on_the_results": {"notes": ["Where the asymmetry is near 1, Vzz's sign and axis say little."]}, "run_times": {"this_property": ["r²SCAN+rVV10 single point with electric field gradients (12 atoms, 120 k-points): 9 s on 16 vCPUs (Intel Xeon)."]}}